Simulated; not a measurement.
{"title": "K dissolved in PtAl₂", "series": ["Guests in PtAl₂, on the Al site", "Guests in PtAl₂, on the Pt site", "K in intermetallic compounds, on a host atom's site"], "method": "Plane-wave PAW DFT in our DFT code, in a neutral periodic cell of the ideal crystal, of fixed size, at 0 K, with no zero-point energy or spin–orbit coupling. The learned potential PET-OMat-S 1.0 proposed starting structures, and gives none of the values. r²SCAN relaxed them with quicker settings: a 2×2×2 k-mesh, a smearing of 0.2 eV, coarser grids, larger cores for a host's late metals, and plane waves that fade out around 390 eV. r²SCAN's energies are single points at those structures, on a 6×6×6 mesh (interpolated from a coarser one) with that cutoff at 570 eV and a search for lower electronic and magnetic states, and are extrapolated from a smearing of 0.1 eV to none. PBEsol, RPBE and optB86b-vdW gave single points on the coarse mesh, with spin only where r²SCAN has moments and with those structures stretched to each one's own lattice, and take r²SCAN's correction for the mesh.", "definitions": "A solution energy is that of putting one guest atom in the crystal, and is positive where that costs energy. The guest comes from body-centred cubic K. A removed host atom goes to a reservoir at either of two limits. Each is where the host meets that pure element (face-centred cubic Pt; face-centred cubic Al) or, if that comes first, where the other element's vacancies cost nothing. Each method has its own limits, which are named as in r²SCAN. These are outer bounds, which ignore antisites, the host's other compounds and any that the guest would form. A relaxation volume is by how much the defect would swell a free crystal, from the cell's pressure. The strain energy is roughly what that swelling would take off the solution energy, and hasn't been taken off. A route's highest saddle includes the making of any vacancy, and so is its activation energy in equilibrium, along its easiest direction. Routes and sites that aren't listed aren't compared, and may be lower.", "known_errors": "These solution energies haven't been checked against measurements. In compounds, activation energies were on average 51% off the measured ones, and 9 of 10 were too high. That misses our mark for the values. In tests, a final mesh 1.6 times as dense moved 9 solution energies by 0.03 eV on average (0.9% of their size, and 0.06 eV at most). Cells of twice the size moved 15 solution energies by 0.05 eV on average (1.4% of their size, and 0.19 eV at most). VASP in our DFT code's place moved 9 solution energies by 0.01 eV on average (0.3% of their size, and 0.03 eV at most).", "doubts": ["Some of these results are doubtful; see the notes after them."], "host": {"name": "PtAl₂", "structure": "fluorite", "space_group": "Fm-3m (225)", "r²SCAN lattice constants, Å": [5.906, 5.906, 5.906], "r²SCAN bulk modulus, GPa": 141, "supercell": "96 sites, at least 11.81 Å from their images", "formation energy, eV per atom": {"r²SCAN": -0.97, "PBEsol": -0.87, "RPBE": -0.88, "optB86b-vdW": -0.88}, "r²SCAN mean Bader charges, e": {"Pt": -4.03, "Al": 2.02}, "r²SCAN chemical potentials, in eV from the pure elements'": {"Pt-rich": {"Pt": 0.0, "Al": -1.45}, "Al-rich": {"Pt": -2.9, "Al": 0.0}}}, "sites": {"on the Pt site": {"solution energy, eV": {"against pure Pt": {"r²SCAN": 5.53, "PBEsol": 5.52, "RPBE": 5.46, "optB86b-vdW": 5.51}, "Pt-rich": {"r²SCAN": 5.53, "PBEsol": 5.52, "RPBE": 5.46, "optB86b-vdW": 5.51}, "Al-rich": {"r²SCAN": 2.63, "PBEsol": 2.92, "RPBE": 2.82, "optB86b-vdW": 2.85}}, "agreement": "r²SCAN, PBEsol, RPBE and optB86b-vdW put its value against pure Pt from 5.46 to 5.53 eV, a spread of 1% of r²SCAN's value.", "in r²SCAN": {"guest's nearest atoms' distances, Å": {"Al": [3.18, 3.18, 3.18, 3.18, 3.18, 3.18, 3.18, 3.18]}, "guest's Bader charge, e": 0.64, "guest's Bader volume, Å³": 19.8, "guest's moment, μB": 0.0, "relaxation volume, Å³": 33.6, "those distances in the perfect crystal, Å": {"Al": [2.56, 2.56, 2.56, 2.56, 2.56, 2.56, 2.56, 2.56]}, "guest's distance from the site, Å": 0.0, "largest move of a host atom, Å": 0.63, "strain energy of the fixed cell, eV": 0.3, "atoms around the guest (x y z from it, Å)": "Al 1.84 -1.84 -1.84; Al 1.84 1.84 -1.84; Al 1.84 1.84 1.84; Al 1.84 -1.84 1.84; Al -1.84 1.84 1.84; Al -1.84 -1.84 -1.84; Al -1.84 -1.84 1.84; Al -1.84 1.84 -1.84"}}, "on the Al site": {"solution energy, eV": {"against pure Al": {"r²SCAN": 3.84, "PBEsol": 3.73, "RPBE": 3.79, "optB86b-vdW": 3.52}, "Pt-rich": {"r²SCAN": 2.39, "PBEsol": 2.43, "RPBE": 2.47, "optB86b-vdW": 2.19}, "Al-rich": {"r²SCAN": 3.84, "PBEsol": 3.73, "RPBE": 3.79, "optB86b-vdW": 3.52}}, "agreement": "r²SCAN, PBEsol, RPBE and optB86b-vdW put its value against pure Al from 3.52 to 3.84 eV, a spread of 8% of r²SCAN's value.", "in r²SCAN": {"guest's nearest atoms' distances, Å": {"Pt": [2.78, 2.78, 2.78, 2.78], "Al": [3.09, 3.09, 3.09, 3.09, 3.09, 3.09]}, "guest's Bader charge, e": 0.61, "guest's Bader volume, Å³": 15.0, "guest's moment, μB": 0.0, "relaxation volume, Å³": 16.2, "those distances in the perfect crystal, Å": {"Pt": [2.56, 2.56, 2.56, 2.56], "Al": [2.95, 2.95, 2.95, 2.95, 2.95, 2.95]}, "guest's distance from the site, Å": 0.0, "largest move of a host atom, Å": 0.22, "strain energy of the fixed cell, eV": 0.07, "atoms around the guest (x y z from it, Å)": "Pt -1.60 -1.60 1.60; Pt -1.60 1.61 -1.61; Pt 1.61 1.60 1.60; Pt 1.61 -1.60 -1.60; Al -3.09 0.00 0.00; Al 0.00 0.00 3.09; Al 0.00 -3.09 0.00; Al 0.00 0.00 -3.09; Al 0.00 3.09 0.00; Al 3.09 0.00 0.00"}}}, "compared": {"Pt-rich": {"lowest of these sites": {"r²SCAN": "Al site", "PBEsol": "Al site", "RPBE": "Al site", "optB86b-vdW": "Al site"}, "each route's highest saddle over the guest on its lowest site, or in a pair with a vacancy where that lies lower, eV": {"by Al vacancies": {"r²SCAN": 1.72, "PBEsol": 1.72, "RPBE": 1.43, "optB86b-vdW": 1.55}}, "such a pair's depth under the lowest site, with its vacancy paid for and with no clusters, eV": {"on Al sites": {"r²SCAN": 0.57, "PBEsol": 0.41, "RPBE": 0.63, "optB86b-vdW": 0.31}}}, "Al-rich": {"lowest of these sites": {"r²SCAN": "Pt site", "PBEsol": "Pt site", "RPBE": "Pt site", "optB86b-vdW": "Pt site"}, "each route's highest saddle over the guest on its lowest site, eV": {"by Al vacancies": {"r²SCAN": 3.8, "PBEsol": 3.42, "RPBE": 3.1, "optB86b-vdW": 3.23}}}}, "notes_on_the_results": {"doubts": ["The route by Al vacancies has doubts, which its own record lists."]}, "run_times": ["r²SCAN relaxation of the perfect supercell, in our DFT code (96 atoms): 54 s on 16 vCPUs (Intel Xeon).", "r²SCAN single points at the full cutoff, on the fine mesh with a search for lower electronic states, and on the coarse mesh, in our DFT code, 3 runs (96 atoms): 28 to 39 s each on one H100.", "single points in PBEsol, RPBE, optB86b-vdW, in our DFT code, 3 runs (96 atoms): 9 to 12 s each on one H100.", "relaxations of a reference crystal or molecule in each functional, in our DFT code, 8 runs (1 to 3 atoms): 6 to 20 s each on 8 vCPUs (AMD EPYC, Intel Xeon 6975P-C).", "a search for single sites' forms with the learned potential PET-OMat-S 1.0, which only proposes structures, 2 runs (96 atoms): 38 to 49 s each on 4 vCPUs (Intel Xeon).", "r²SCAN relaxations of one site, in our DFT code, 2 runs (96 atoms): 38 s each on 8 vCPUs (AMD EPYC 9755)."]}